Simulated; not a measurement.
{"series": "Sharp joins of Cu and Ru", "what_changes": "their faces or their orientation, and with those the strains of the match", "about": "These values are gathered from the members' own records, and the series may have further members that aren't given here. A pair of members is compared in the methods that have both. The methods disagree on it if two put it in opposite orders, each by more than any stated margin, and it's otherwise too close to tell if one is within that margin. Signs are counted likewise. A percentage is null where the mean size is within the margin. Agreement between methods doesn't show that they're right.", "quantities": [{"quantity": "the specific resistance at 300 K, in fΩ m²", "methods_and_checks": ["Landauer transmission at zero bias between perfect leads, by plane-wave DFT, with every method on one structure. The value is 1/G − (1/G₁ + 1/G₂)/2, where G₁ and G₂ are the ballistic conductances of the two leads alone. This method missed its lab check. On sharp joins of 27 pairs of elemental metals, the main method differed from the resistances measured in cold, mostly sputtered multilayers by a factor of 1.8 on average, with 16 too high, and several off by over threefold. A magnet counted by a quarter of the sum of its two spins' resistances. Without the 4 pairs that mix most in those samples the mean factor was 1.6. Where two pairs' measurements differ by over 75%, it ordered them rightly 83% of the time. Through a layer of h-BN it was many orders of magnitude under the one measurement, whose transferred sheet may not have been in clean contact. We found no usable measurement for a conducting liner, a residue or a compound's join."], "members": [{"member": "Cu(001) | Ru(10-10)", "note": "11:6 cells of Cu:Ru, with their closest rows 18° apart and strains of up to 1.8%.", "r²SCAN": 0.895, "PBEsol": 0.903, "LAK": 0.89}, {"member": "Cu(111) | Ru(0001)", "note": "13:12 cells of Cu:Ru, with their closest rows 16° apart and strains of up to 1.4%.", "r²SCAN": 1.05, "PBEsol": 1.06, "LAK": 1.04}, {"member": "Cu(111) | Ru(0001), in a second orientation", "note": "16:13 cells of Cu:Ru, with their closest rows 14° apart and strains of up to 1.9%. Other forms, in r²SCAN: 1.16 (0.02 J/m² higher).", "r²SCAN": 1.1, "PBEsol": 1.1, "LAK": 1.11}, {"member": "Cu(111) | Ru(0001), strained to match atom for atom", "note": "4:4 cells of Cu:Ru, with their closest rows 0° apart and strains of up to 3.5%. Other forms, in r²SCAN: 1.08 (0.01 J/m² higher).", "r²SCAN": 1.12, "PBEsol": 1.13, "LAK": 1.12}, {"member": "Cu(111) | Ru(10-10)", "note": "10:5 cells of Cu:Ru, with their closest rows 19° apart and strains of up to 1.8%. Other forms, in r²SCAN: 1.02 (0.03 J/m² higher).", "r²SCAN": 1.03, "PBEsol": 1.05, "LAK": 1.03}], "agreement": {"margin": 0.02, "all methods": {"on_each_member's_sign": {"agree": 5, "disagree": 0}, "on_each_pair's_order": {"agree": 8, "disagree": 0, "too_close_to_tell": 2}}, "PBEsol against r²SCAN": {"on_each_member's_sign": {"agree": 5, "disagree": 0}, "on_each_pair's_order": {"agree": 8, "disagree": 0, "too_close_to_tell": 2}, "mean_difference": 0.0096, "mean_absolute_difference_as_percent_of_the_mean_size": 0.9, "mean_absolute_difference_in_changes_between_members_as_percent_of_their_mean_size": 8.1}, "LAK against r²SCAN": {"on_each_member's_sign": {"agree": 5, "disagree": 0}, "on_each_pair's_order": {"agree": 8, "disagree": 0, "too_close_to_tell": 2}, "mean_difference": -0.001, "mean_absolute_difference_as_percent_of_the_mean_size": 0.5, "mean_absolute_difference_in_changes_between_members_as_percent_of_their_mean_size": 8.7}}}, {"quantity": "the work of adhesion (the least, where several interfaces were parted), in J/m²", "methods_and_checks": ["Plane-wave DFT, at 0 K, with the other methods as single points. Works of adhesion missed our lab check, on 12 similar pairs, nearly all with Cu. Clean cells at 0 K differed from the measurements, most of which were made hot, by 99% of their size on average (10 too high)."], "members": [{"member": "Cu(001) | Ru(10-10)", "note": "11:6 cells of Cu:Ru, with their closest rows 18° apart and strains of up to 1.8%.", "r²SCAN": 3.38, "PBEsol": 3.66, "RPBE": 2.68}, {"member": "Cu(111) | Ru(0001)", "note": "13:12 cells of Cu:Ru, with their closest rows 16° apart and strains of up to 1.4%.", "r²SCAN": 3.33, "PBEsol": 3.56, "RPBE": 2.57}, {"member": "Cu(111) | Ru(0001), in a second orientation", "note": "16:13 cells of Cu:Ru, with their closest rows 14° apart and strains of up to 1.9%.", "r²SCAN": 3.44, "PBEsol": 3.67, "RPBE": 2.65}, {"member": "Cu(111) | Ru(0001), strained to match atom for atom", "note": "4:4 cells of Cu:Ru, with their closest rows 0° apart and strains of up to 3.5%.", "r²SCAN": 3.72, "PBEsol": 3.98, "RPBE": 2.91}, {"member": "Cu(111) | Ru(10-10)", "note": "10:5 cells of Cu:Ru, with their closest rows 19° apart and strains of up to 1.8%.", "r²SCAN": 3.37, "PBEsol": 3.63, "RPBE": 2.65}], "agreement": {"margin": 0.05, "all methods": {"on_each_member's_sign": {"agree": 5, "disagree": 0}, "on_each_pair's_order": {"agree": 5, "disagree": 0, "too_close_to_tell": 5}}, "PBEsol against r²SCAN": {"on_each_member's_sign": {"agree": 5, "disagree": 0}, "on_each_pair's_order": {"agree": 5, "disagree": 0, "too_close_to_tell": 5}, "mean_difference": 0.252, "mean_absolute_difference_as_percent_of_the_mean_size": 7.3, "mean_absolute_difference_in_changes_between_members_as_percent_of_their_mean_size": 15.3}, "RPBE against r²SCAN": {"on_each_member's_sign": {"agree": 5, "disagree": 0}, "on_each_pair's_order": {"agree": 5, "disagree": 0, "too_close_to_tell": 5}, "mean_difference": -0.756, "mean_absolute_difference_as_percent_of_the_mean_size": 21.9, "mean_absolute_difference_in_changes_between_members_as_percent_of_their_mean_size": 34.1}}}]}